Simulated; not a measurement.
{"material": "amorphous SiO₂/largely crystalline HfO₂ with an oxide layer of Te, at 10.9×10¹⁴ cations/cm²", "family": "thinner and thicker dipole layers between amorphous silica and largely crystalline hafnia", "design": {"dopant": "Te", "codopant": null, "share": 50, "cations": 12}, "added_cations_1e14_per_cm2": {"Te": 10.88}, "method": "Learned potentials made this structure. NEP89 quenched the two films, and PET-MAD relaxed them, and then, with every mass set to 25 u, melted the middle of the stack at 5000 K, held it at 3200 K for 4.5 ps, cooled it to 1400 K in 9 ps and then to 100 K, and relaxed it. r²SCAN at 500 eV (PAW, Γ point, dipole correction) then relaxed it for up to 12 steps, towards 0.12 eV/Å. Atoms tagged 0 stayed where the potentials put them, and those tagged 2 moved as one body. The undoped stacks' and crystalline oxides' values were calculated beforehand in the DFT code, with the same PAW files. A threshold shift is the vacuum step of a blank, which is the same stack with a layer of HfO₂, less this stack's. The blank's layer has as many cations as this one. What HSE06 adds to the blank is taken from a blank with eight. No cell was tested for whether bonds still join the silica to the hafnia.", "check_against_measurements": "At this dose the method failed its check. With La, Al and Y, mean shifts from the blank were 0.37 V off, where predicting no shift gives 0.29, though the three came out in the measured order. From the stack with no layer, which wasn't the check's zero, they were 0.20 V off. The measured values were interpolated or scaled from other doses, and the other elements and quantities are unchecked at this one. No measured shift was compared for Te.", "limits": "There is no silicon channel, gate metal or fixed charge, and the layer was put at the interface by hand. The potentials have no explicit long-range electrostatics. PET-MAD's energies favour large dipoles more than r²SCAN's do, so it probably exaggerates differences between layers. The slab's free faces can set its gap. The melt's height is fixed by an assumed volume for each oxide, which the added thickness mostly repeats.", "note": "This is one small glass. Its step scatters from glass to glass by 0.6 to 1.2 V, depending on the layer, so only the mean of many is a prediction. A state's shares are as the DFT code divides it among the atoms, and another division would give other shares.", "zero_of_the_shifts": "The blank only adds HfO₂ to HfO₂, which should shift nothing, yet its vacuum step lies 0.41 ± 0.05 V from that of the stack with no layer, for an unknown cause. So the zero of these shifts is unsure by about that much, and those from the blank were mostly more negative than the measured ones.", "threshold_shift_of_all_cells_V": {"mean": -0.941, "standard_error": 0.08, "cells": 128, "mean_from_the_stack_with_no_layer": -0.531}, "r2SCAN": {"vacuum_step_hafnia_less_silica_eV": -0.363, "slab_gap_eV": 3.043, "highest_filled_state_shares": {"Si": 0.0, "O": 0.74, "Hf": 0.04, "Te": 0.21}, "lowest_empty_state_shares": {"Si": 0.03, "O": 0.44, "Hf": 0.01, "Te": 0.53}, "threshold_shift_V": -0.986, "largest_force_left_eV_per_angstrom": 0.076, "dopants": {"Te": {"effective_coordination_number": 3.33, "oxygen_bond_angstrom": 1.929, "share_of_its_oxygens_on_Si": 0.12, "share_of_its_oxygens_on_Hf": 0.56}}, "Si_O_Si_bridges": 46, "oxygens_on_one_Si": 4, "O_O_bonds": 0}, "structure_from_the_learned_potentials": {"cell_angstrom": [10.5, 10.5, 32.0], "elements": "Si O Si Si Si O O O O Si O O Si O O O O O Si O O Si O O Si Si O Si O Si O O O O Si O O Si O Si O O O Si Si O Si Si Si O Si O O O Si O O O O O O O O Si O O O O O Si O O O Hf Hf Hf Hf Hf Hf O Hf O Hf O O O O O Hf Hf O O O O Hf O O O Hf O O O O O Hf O O O O Hf Hf Hf Hf O O O O O O O O Hf O Hf O O O Hf O O O O Hf O O O O Hf O Hf O O Hf O Te Te O Te O O O O Te O O O Te Te O Te Te O O O O Te O O O Te Te O O O O O O Te O O", "tags": "111101100011101111100011001001100010010001111001001111000110010000110111121221211111212122211222211112121211212212112211112112211122112222221222111111111111111111111111111111111111", "positions_angstrom": [[9.364, 8.445, 11.894], [9.717, 10.032, 12.018], [6.522, 7.759, 11.846], [2.347, 7.373, 9.645], [8.864, 7.868, 6.471], [10.121, 2.092, 12.011], [0.294, 4.656, 12.106], [5.533, 2.681, 6.809], [7.373, 4.471, 6.169], [2.384, 2.802, 9.024], [2.781, 8.505, 10.717], [9.184, 3.741, 10.315], [5.65, 4.942, 11.844], [10.433, 10.126, 8.7], [4.737, 10.144, 10.583], [8.809, 1.071, 9.965], [9.279, 8.07, 10.31], [3.263, 1.695, 9.827], [8.013, 7.468, 9.506], [9.747, 3.645, 5.52], [7.304, 3.575, 8.613], [9.928, 2.061, 5.9], [6.578, 6.194, 12.189], [10.466, 7.392, 12.483], [4.35, 5.27, 8.929], [6.373, 3.944, 7.319], [1.529, 6.311, 10.575], [0.784, 9.171, 7.687], [3.167, 4.187, 8.809], [3.187, 4.966, 13.9], [5.071, 3.861, 17.117], [6.188, 0.344, 5.79], [8.029, 0.079, 7.635], [1.421, 7.861, 8.373], [0.011, 3.408, 11.124], [2.064, 2.247, 7.561], [4.922, 0.519, 8.143], [6.221, 2.079, 11.824], [10.311, 8.581, 6.55], [8.949, 4.845, 6.302], [3.718, 6.763, 9.008], [2.113, 6.018, 13.246], [3.656, 5.634, 15.322], [8.501, 4.512, 9.128], [4.685, 0.937, 9.665], [1.906, 10.106, 7.004], [2.13, 1.106, 6.428], [9.041, 0.936, 11.57], [5.07, 1.144, 6.642], [5.334, 5.141, 7.66], [3.912, 9.238, 11.622], [5.069, 8.305, 12.308], [5.817, 1.914, 10.272], [7.927, 5.88, 9.71], [7.746, 10.481, 6.03], [3.649, 1.097, 5.844], [9.071, 6.394, 5.796], [5.124, 4.983, 10.32], [9.091, 7.49, 19.099], [9.815, 1.931, 7.529], [0.899, 1.515, 5.429], [9.992, 2.595, 16.742], [9.45, 4.824, 7.858], [9.256, 0.728, 8.468], [8.181, 7.773, 7.956], [7.981, 8.925, 5.59], [4.417, 4.916, 12.859], [7.537, 1.19, 12.18], [8.751, 1.072, 5.312], [0.969, 6.148, 12.109], [6.674, 8.028, 10.232], [1.155, 3.07, 10.04], [10.453, 3.605, 20.927], [7.106, 9.096, 26.258], [1.022, 4.727, 19.33], [8.856, 6.512, 25.159], [5.354, 1.26, 25.157], [1.665, 7.34, 21.29], [5.354, 6.509, 25.161], [4.114, 10.272, 17.44], [7.126, 4.862, 22.566], [1.852, 3.584, 22.82], [5.419, 2.222, 21.446], [6.971, 1.73, 17.22], [1.853, 10.391, 26.628], [8.919, 0.998, 23.014], [0.109, 5.103, 24.68], [1.799, 0.948, 22.993], [0.105, 9.098, 26.259], [1.854, 6.51, 25.164], [0.101, 10.352, 24.675], [6.658, 8.547, 17.947], [9.03, 10.221, 18.358], [3.603, 10.347, 24.673], [0.105, 3.846, 26.261], [7.106, 2.373, 24.869], [1.852, 2.696, 26.685], [5.294, 6.352, 22.909], [8.874, 7.47, 21.252], [7.535, 9.046, 20.581], [7.136, 0.993, 21.155], [8.856, 7.947, 26.686], [7.253, 6.268, 21.077], [5.354, 10.388, 26.63], [7.164, 10.111, 22.59], [0.106, 7.629, 24.869], [1.842, 6.228, 23.052], [3.643, 3.206, 21.118], [8.853, 10.389, 26.634], [3.634, 9.839, 22.59], [8.856, 1.261, 25.159], [3.605, 9.096, 26.257], [0.052, 10.116, 22.448], [1.854, 7.95, 26.688], [5.392, 0.935, 23.06], [10.257, 7.462, 16.786], [7.107, 10.346, 24.674], [3.604, 7.622, 24.872], [8.865, 8.93, 22.729], [8.865, 6.24, 23.047], [5.512, 8.958, 22.524], [3.59, 4.866, 22.394], [0.104, 2.38, 24.866], [10.331, 1.517, 18.349], [7.677, 3.602, 15.401], [7.106, 7.623, 24.87], [8.852, 5.138, 26.631], [8.849, 2.306, 21.34], [1.764, 8.964, 22.704], [7.105, 3.507, 20.979], [5.355, 2.696, 26.683], [3.601, 5.095, 24.677], [0.09, 4.816, 22.596], [1.33, 0.447, 17.358], [7.102, 5.097, 24.675], [3.604, 2.373, 24.87], [5.353, 5.138, 26.633], [3.603, 3.845, 26.261], [8.856, 2.697, 26.686], [1.852, 1.262, 25.155], [8.831, 3.707, 22.86], [5.355, 7.948, 26.684], [7.105, 3.844, 26.259], [1.854, 5.139, 26.64], [2.029, 2.144, 21.403], [3.069, 1.2, 17.067], [6.574, 3.628, 12.076], [7.242, 10.101, 18.995], [2.406, 4.721, 17.753], [3.543, 8.097, 21.245], [8.653, 1.359, 14.786], [5.371, 3.75, 22.829], [5.988, 8.569, 16.083], [4.963, 1.701, 12.835], [1.251, 2.721, 18.95], [0.131, 8.696, 20.841], [6.861, 3.198, 18.552], [8.918, 6.089, 17.026], [10.306, 0.865, 20.791], [4.034, 5.398, 17.206], [0.164, 8.367, 18.503], [6.885, 10.15, 15.565], [9.862, 5.014, 18.279], [10.39, 6.133, 21.055], [7.191, 7.323, 15.521], [5.37, 7.251, 21.058], [5.521, 2.188, 19.334], [7.869, 8.343, 12.543], [4.672, 5.547, 20.64], [9.54, 3.277, 15.047], [6.869, 1.67, 15.298], [8.542, 2.288, 19.196], [2.704, 3.438, 14.098], [3.327, 0.895, 15.045], [2.233, 5.348, 20.824], [9.76, 5.203, 15.534], [3.631, 0.716, 21.143], [3.064, 1.52, 13.283], [3.19, 10.08, 12.775], [1.431, 7.05, 19.12]]}, "structure_after_r2SCAN": {"cell_angstrom": [10.5, 10.5, 32.0], "elements": "Si O Si Si Si O O O O Si O O Si O O O O O Si O O Si O O Si Si O Si O Si O O O O Si O O Si O Si O O O Si Si O Si Si Si O Si O O O Si O O O O O O O O Si O O O O O Si O O O Hf Hf Hf Hf Hf Hf O Hf O Hf O O O O O Hf Hf O O O O Hf O O O Hf O O O O O Hf O O O O Hf Hf Hf Hf O O O O O O O O Hf O Hf O O O Hf O O O O Hf O O O O Hf O Hf O O Hf O Te Te O Te O O O O Te O O O Te Te O Te Te O O O O Te O O O Te Te O O O O O O Te O O", "tags": "111101100011101111100011001001100010010001111001001111000110010000110111121221211111212122211222211112121211212212112211112112211122112222221222111111111111111111111111111111111111", "positions_angstrom": [[9.369, 8.434, 11.89], [9.736, 10.016, 12.011], [6.501, 7.76, 11.859], [2.353, 7.385, 9.648], [8.864, 7.868, 6.471], [10.171, 2.08, 11.978], [0.327, 4.651, 12.082], [5.533, 2.681, 6.809], [7.373, 4.471, 6.169], [2.384, 2.802, 9.024], [2.774, 8.521, 10.725], [9.189, 3.741, 10.312], [5.663, 4.917, 11.792], [10.433, 10.126, 8.7], [4.731, 10.141, 10.567], [8.817, 1.064, 9.969], [9.278, 8.073, 10.304], [3.282, 1.715, 9.828], [8.008, 7.468, 9.51], [9.747, 3.645, 5.52], [7.304, 3.575, 8.613], [9.928, 2.061, 5.9], [6.507, 6.197, 12.225], [10.467, 7.374, 12.479], [4.35, 5.27, 8.929], [6.373, 3.944, 7.319], [1.533, 6.323, 10.57], [0.784, 9.171, 7.687], [3.167, 4.187, 8.809], [3.268, 4.994, 13.853], [5.518, 4.105, 16.846], [6.188, 0.344, 5.79], [8.029, 0.079, 7.635], [1.421, 7.861, 8.373], [0.022, 3.407, 11.106], [2.064, 2.247, 7.561], [4.922, 0.519, 8.143], [6.272, 2.081, 11.826], [10.311, 8.581, 6.55], [8.949, 4.845, 6.302], [3.718, 6.763, 9.008], [2.151, 6.022, 13.225], [3.966, 5.801, 15.084], [8.5, 4.512, 9.13], [4.697, 0.944, 9.669], [1.906, 10.106, 7.004], [2.13, 1.106, 6.428], [9.08, 0.93, 11.574], [5.07, 1.144, 6.642], [5.334, 5.141, 7.66], [3.9, 9.27, 11.629], [5.06, 8.342, 12.31], [5.846, 1.896, 10.28], [7.941, 5.88, 9.72], [7.746, 10.481, 6.03], [3.649, 1.097, 5.844], [9.071, 6.394, 5.796], [5.213, 4.974, 10.249], [9.652, 7.773, 18.918], [9.815, 1.931, 7.529], [0.899, 1.515, 5.429], [10.58, 2.68, 16.614], [9.45, 4.824, 7.858], [9.256, 0.728, 8.468], [8.181, 7.773, 7.956], [7.981, 8.925, 5.59], [4.326, 4.767, 12.648], [7.588, 1.201, 12.2], [8.751, 1.072, 5.312], [0.994, 6.147, 12.108], [6.663, 8.008, 10.237], [1.145, 3.072, 10.007], [10.997, 3.953, 20.772], [7.699, 9.432, 26.102], [1.571, 5.077, 19.178], [9.449, 6.848, 25.003], [5.946, 1.596, 25.0], [2.244, 7.686, 21.124], [5.946, 6.846, 25.004], [4.724, 10.8, 17.45], [7.717, 5.22, 22.424], [2.434, 3.902, 22.667], [6.024, 2.582, 21.321], [7.484, 2.005, 17.1], [2.445, 10.727, 26.472], [9.526, 1.342, 22.852], [0.702, 5.44, 24.524], [2.374, 1.284, 22.829], [0.698, 9.435, 26.103], [2.446, 6.846, 25.008], [0.694, 10.689, 24.519], [7.211, 8.905, 17.769], [9.546, 10.534, 18.225], [4.195, 10.684, 24.516], [0.698, 4.183, 26.105], [7.698, 2.71, 24.713], [2.445, 3.033, 26.528], [5.879, 6.697, 22.749], [9.455, 7.813, 21.082], [8.108, 9.387, 20.428], [7.717, 1.345, 21.021], [9.449, 8.284, 26.53], [7.817, 6.639, 20.937], [5.946, 10.725, 26.473], [7.746, 10.445, 22.44], [0.698, 7.965, 24.713], [2.436, 6.568, 22.882], [4.238, 3.532, 21.008], [9.445, 10.726, 26.477], [4.226, 10.153, 22.452], [9.448, 1.597, 25.002], [4.198, 9.433, 26.101], [0.625, 10.451, 22.278], [2.447, 8.286, 26.531], [5.982, 1.26, 22.909], [10.895, 7.655, 16.6], [7.699, 10.683, 24.517], [4.196, 7.959, 24.715], [9.457, 9.271, 22.571], [9.458, 6.588, 22.88], [6.108, 9.273, 22.356], [4.171, 5.214, 22.25], [0.697, 2.717, 24.71], [10.902, 1.783, 18.379], [8.3, 3.844, 15.365], [7.698, 7.959, 24.714], [9.444, 5.475, 26.474], [9.41, 2.673, 21.213], [2.334, 9.303, 22.546], [7.697, 3.877, 20.839], [5.947, 3.033, 26.527], [4.194, 5.432, 24.521], [0.676, 5.155, 22.441], [1.933, 0.668, 17.525], [7.695, 5.433, 24.519], [4.196, 2.71, 24.713], [5.945, 5.474, 26.477], [4.196, 4.181, 26.104], [9.449, 3.034, 26.53], [2.444, 1.598, 24.999], [9.41, 4.049, 22.742], [5.948, 8.284, 26.528], [7.698, 4.181, 26.102], [2.447, 5.476, 26.484], [2.656, 2.468, 21.268], [3.523, 1.573, 17.019], [6.627, 3.637, 12.045], [7.773, 10.413, 18.846], [2.941, 5.094, 17.602], [4.121, 8.418, 21.111], [9.066, 1.556, 14.652], [5.973, 4.097, 22.696], [6.216, 8.964, 16.055], [5.051, 1.698, 12.863], [1.798, 3.097, 18.78], [0.711, 9.044, 20.661], [7.436, 3.504, 18.375], [9.573, 6.275, 16.751], [10.834, 1.209, 20.578], [4.547, 5.67, 16.912], [0.697, 8.632, 18.296], [7.131, 10.478, 15.355], [10.347, 5.266, 18.116], [10.972, 6.481, 20.901], [7.18, 7.611, 15.361], [5.949, 7.577, 20.89], [6.087, 2.582, 19.215], [7.871, 8.329, 12.521], [5.233, 5.885, 20.51], [10.11, 3.362, 14.956], [7.323, 1.977, 15.193], [9.076, 2.637, 19.051], [2.81, 3.496, 14.256], [3.456, 0.931, 15.061], [2.787, 5.652, 20.669], [10.486, 5.314, 15.387], [4.226, 1.057, 21.032], [3.171, 1.578, 13.333], [3.188, 10.153, 12.76], [1.984, 7.375, 18.952]]}, "run_times": ["melt and quench of 2 cells with the learned potential PET-MAD, 64 runs (180 atoms): 2,871 to 10,060 s each on 4 vCPUs (AMD EPYC, Intel Xeon).", "r²SCAN relaxation, 128 runs (180 atoms): 181 to 1,734 s each on 16 vCPUs (AMD EPYC, Intel Xeon).", "HSE06 single point, 4 runs (180 atoms): 1,315 to 2,470 s each on 16 vCPUs (Intel Xeon)."]}